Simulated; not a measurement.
{"formula": "Y2Ni3Ga5", "space_group": "Ibam", "property": "relaxed structure and formation energy", "method": {"name": "r²SCAN", "program": "dft", "known_error": "On magnetic metals in our tests, it missed measured formation enthalpies by 0.08 eV per atom and volumes by 2% on average. Its competing phases and elements may have used any of our builds. Put on one zero, their energies agreed within 0.13 meV per atom in nine of ten, but about one magnetic run in fifty ended in another state."}, "notes": ["A learned potential took the relaxation's first steps, and DFT finished it. No distortion of lower symmetry was looked for, except any that an order of spins or orbitals brings, so the crystal may be unstable against one.", "The hull is built from a list of measured and predicted phases of these elements, in the same method. Most of those were relaxed by a learned potential and then loosely by DFT, which in a few left the potential's cell as it was.", "In our tests the cohesive energies of 22 transition metals missed by 0.4 eV per atom on average, and a compound carries its elements' errors in proportion.", "The states at the Fermi level are averaged over about 0.1 eV.", "A label such as Ni1 counts that element's sites, in the structure's order.", "The formation energy is relative to hcp Y (ferromagnetic in r²SCAN, unlike the real metal; the moments lower that metal by about 40 meV per Y atom), ferromagnetic fcc Ni and α-Ga.", "Our list of phases has no other structure of this formula, so none was compared."], "caution": "Some of these results are doubtful; see the notes after them.", "values": {"formation_energy_eV_per_atom": -0.649, "energy_above_hull_meV_per_atom": 0, "cohesive_energy_eV_per_atom": 4.29, "band_gap_eV": 0.0, "states_at_fermi_level_per_eV_per_atom": 0.44, "unenhanced_sommerfeld_coefficient_mJ_per_K2_per_mol_of_atoms": 1.03, "density_g_per_cm3": 7.14, "volume_Å3_per_atom": 16.33, "magnetic_order": "antiferromagnetic", "kind_of_order_is_decided_in_this_method": false, "net_moment_μB_per_formula_unit": 0.0, "dimensions_of_bonding": 3, "is_polar": false, "nearest_neighbours_Å": {"Ni–Ga": 2.39, "Y–Ga": 2.99}, "neighbours": {"Y": "10 Ga at 2.99 to 3.29 Å and 4 Ni (2 at 3.03, 1 at 3.12 and 1 at 3.17 Å)", "Ni1": "6 Ga (4 at 2.43 and 2 at 2.58 Å) and 2 Ni at 2.75 Å", "Ni2": "5 Ga (1 at 2.39, 2 at 2.40 and 2 at 2.42 Å) and 4 Y (2 at 3.03, 1 at 3.12 and 1 at 3.17 Å)", "Ga1": "4 Ni at 2.40 Å, 2 Ga at 2.75 Å and 4 Y at 3.10 Å", "Ga2": "3 Ni (2 at 2.42 and 1 at 2.58 Å), 4 Ga (2 at 2.60 and 2 at 2.75 Å) and 4 Y (2 at 3.14 and 2 at 3.15 Å)", "Ga3": "3 Ni (1 at 2.39 and 2 at 2.43 Å), 2 Ga at 2.60 Å and 4 Y (2 at 2.99, 1 at 3.01 and 1 at 3.29 Å)"}, "shortest_distances_of_other_pairs_Å": {"Y–Y": 3.86}, "lowest_mixture_of_other_formulas": [{"formula": "YNiGa2", "space_group": "Cmmm", "share_of_atoms": 0.733, "formation_energy_eV_per_atom": -0.708, "structure_is_by_analogy": true}, {"formula": "Ni2Ga3", "space_group": "P-3m1", "share_of_atoms": 0.167, "formation_energy_eV_per_atom": -0.426, "structure_is_from": "the Materials Project"}, {"formula": "YNi3Ga2", "space_group": "P-62m", "share_of_atoms": 0.1, "formation_energy_eV_per_atom": -0.566, "structure_is_by_analogy": true}], "energy_above_that_mixture_meV_per_atom": -1}, "structure": {"cell": {"a": 9.767, "b": 12.157, "c": 5.503}, "sites": [["Y", "8j", 0.2251, 0.3595, 0], ["Ni", "4a", 0, 0, 0.25], ["Ni", "8j", 0.0942, 0.6428, 0], ["Ga", "4b", 0.5, 0, 0.25], ["Ga", "8g", 0, 0.2123, 0.25], ["Ga", "8j", 0.1696, 0.0925, 0]], "relaxed_in": "r²SCAN", "before_relaxation": {"source": "a calculated one from the Alexandria database", "space_group": "Ibam", "cell": {"a": 9.842, "b": 12.301, "c": 5.544}, "sites": [["Y", "8j", 0.2239, 0.3574, 0], ["Ni", "4a", 0, 0, 0.25], ["Ni", "8j", 0.093, 0.6443, 0], ["Ga", "4b", 0.5, 0, 0.25], ["Ga", "8g", 0, 0.21, 0.25], ["Ga", "8j", 0.1723, 0.0896, 0]]}}, "notes_on_the_results": {"notes": ["The YNiGa₂ in the mixture lies 14 meV per atom below a measured form, which is in space group Cmcm (COD 1523101).", "The YNi₃Ga₂ in the mixture lies 14 meV per atom below a measured form, which is in space group P6/mmm (COD 1523637).", "The relaxed crystal is itself among the listed phases, one from Alexandria.", "The magnetic order is undecided, since the lowest states are too close to rank with confidence. DFT often gives a metal weak moments that the real one lacks, so this one's may not be real."]}, "run_times": {"relaxation_and_ground_state": ["The learned potential PET-OMat, first guess at the structure, which DFT may not use (20 atoms): 11 s on 4 vCPUs (AMD EPYC).", "r²SCAN single point, 2 runs (20 atoms): 38 s (135 k-points, light settings) and 49 s (32 k-points, spin-polarised) on 4 vCPUs (Intel Xeon).", "r²SCAN single point, 12 runs (spin-polarised): from 16 s (20 atoms, 135 k-points, light settings) to 4.1 min (40 atoms, 72 k-points, light settings) on 16 vCPUs, summing to 14 min.", "r²SCAN relaxation (20 atoms, 135 k-points, spin-polarised, 5 steps): 59 s on 16 vCPUs (Intel Xeon).", "r²SCAN single point with band energies (40 atoms, 144 k-points, bands at 87 k-points, spin-polarised): 7.1 min on 16 vCPUs (Intel Xeon).", "Together these used 6.1 vCPU-hours."]}}